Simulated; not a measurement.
{"formula": "Nb2Ru5AlSi2", "space_group": "P4/mbm", "property": "electric field gradients and quadrupole couplings", "method": {"name": "r²SCAN", "program": "dft", "known_error": "In our tests on 74 crystals, 83 quadrupole couplings of various elements lay typically 10% from the measured ones, and within 25% four times in five, though small ones can be far off."}, "notes": ["The gradients are for atoms at rest. Vzz is the tensor's principal value of largest size. A coupling is the size of eQVzz/h, for the isotope's tabulated quadrupole moment Q (Stone, IAEA, INDC(NDS)-0833, 2021). A site's number counts its element's sites in the structure's order."], "caution": "Some of these results are doubtful; see the notes after them.", "structure": {"cell": {"a": 9.635, "c": 3.078}, "sites": [["Nb", "4g", 0.1744, 0.6744, 0], ["Ru", "2c", 0, 0.5, 0.5], ["Ru", "8j", 0.0642, 0.2054, 0.5], ["Al", "2a", 0, 0, 0], ["Si", "4g", 0.3708, 0.8708, 0]], "relaxed_in": "r²SCAN", "starting_structure": "a calculated one from the Alexandria database"}, "values": {"sites": {"Nb": {"Vzz_1e21_V_per_m2": 7.9, "asymmetry": 0.39, "isotope": "93Nb", "quadrupole_coupling_size_MHz": 61.2, "highest_NQR_line_MHz": 10.1}, "Ru1": {"Vzz_1e21_V_per_m2": 9.5, "asymmetry": 0.65, "isotope": "101Ru", "quadrupole_coupling_size_MHz": 106, "highest_NQR_line_MHz": 29.6}, "Ru2": {"Vzz_1e21_V_per_m2": -4.61, "asymmetry": 0.14, "isotope": "101Ru", "quadrupole_coupling_size_MHz": 51.2, "highest_NQR_line_MHz": 15.3}, "Al": {"Vzz_1e21_V_per_m2": 0.6, "asymmetry": 0.0, "Vzz_axis": "along c", "isotope": "27Al", "quadrupole_coupling_size_MHz": 2.11, "highest_NQR_line_MHz": 0.633}, "Si": {"Vzz_1e21_V_per_m2": 0.65, "asymmetry": 0.63}}}, "ground_state": {"method": "r²SCAN", "program": "dft", "energy_above_hull_meV_per_atom": 83, "magnetic_order": "none"}, "notes_on_the_results": {"notes": ["By Löwdin's projections, Al's p orbital along the axis of Vzz holds 0.69 electrons, and the two across it 0.80 each on average. These counts move charge from anions to cations, so they compare only between sites with like neighbours, and to about 0.03 electron. In our tests an imbalance of under 0.2 electron followed the gradient poorly.", "At Nb, Ru1, Ru2 and Si, a coarser mesh of k-points may change the gradient by up to a quarter, or by 0.04 × 10²¹ V/m² where it is small."]}, "run_times": {"this_property": ["r²SCAN single point with electric field gradients, 2 runs (20 atoms): 21 s (650 k-points) and 23 s (324 k-points) on 16 vCPUs (Intel Xeon).", "r²SCAN single point (20 atoms, 324 k-points): 20 s on 16 vCPUs (Intel Xeon).", "Together these used 17 vCPU-minutes."]}}